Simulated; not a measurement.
{"formula": "NiPd2F8", "space_group": "C2/m", "property": "altermagnetism and spin splitting", "method": {"name": "r²SCAN+U (U = 2.4 eV on Ni)", "program": "dft", "known_error": "Its classing of a given order agreed with a second analysis for all 137 antiferromagnets in our tests, so it is as sure as the calculated order and structure."}, "notes": ["In the calculated order, spins are opposed in all of the Pd–Pd pairs at 3.09 Å and in none at 3.31 Å. The real crystal's pattern can be another.", "The remaining notes are on the crystal's structure and ground state.", "r²SCAN+U can choose the wrong magnetic order, or give one to a crystal that really has none."], "caution": "The crystal's structure or ground state is in some doubt; see the notes after the results.", "values": {"is_altermagnet": false, "largest_spin_moment_within_a_sphere_μB": 1.71}, "structure": {"cell": {"a": 9.021, "b": 6.589, "c": 4.544, "beta": 93.46}, "sites": [["Ni", "2a", 0, 0, 0], ["Pd", "4i", 0.375, 0, 0.7515], ["F", "4i", 0.1608, 0, 0.7329], ["F", "4i", 0.4037, 0, 0.2492], ["F", "8j", 0.1205, 0.2059, 0.2384]], "relaxed_in": "r²SCAN+U (U = 2.4 eV on Ni)", "starting_structure": "a calculated one from the Alexandria database"}, "ground_state": {"method": "r²SCAN+U", "program": "dft", "energy_above_hull_meV_per_atom": 76, "magnetic_order": "antiferromagnetic"}, "notes_on_the_results": {"notes": ["It isn't an altermagnet, since a translation takes one spin's atoms to the other's, which makes the two spins' bands the same at every k-point. None of the orders that were searched is one.", "The remaining notes are on the crystal's structure and ground state.", "The crystal has moments on Pd, which has no U, and in our tests on such compounds the gap in r²SCAN+U was typically a third of HSE06's."]}}